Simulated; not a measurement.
{"material": "Nb", "space_group": "Im-3m (229)", "method": "Plane-wave PAW DFT in our DFT code, on a perfect, fully ordered crystal, which may really be disordered, or stable only at another pressure or temperature. The main method, r²SCAN, relaxed it at 0 K within its space group, and searched its primitive cell for a lower electronic or magnetic state. Its Fermi surface is in r²SCAN, PBEsol, LAK (the meta-GGA of Lebeda, Aschebrock and Kümmel), HSE06 and r²SCAN with spin–orbit coupling, all from that structure and any moments, with no further search. Spin–orbit coupling is left out unless it's named. The interpolated bands were cut into sheets at a row of energies, for a thermal mean at 295 K, and Chambers's formula was summed over the electrons' semiclassical orbits on them, without magnetic breakdown. Except in any section on phonons, the scattering isn't calculated. Every state is assumed to have either the same mean free path λ or the same relaxation time, whose size then cancels from the weak-field Hall coefficient.", "definitions": "The Hall tensor R is that of E = (R B) × J, and is negative for electrons. Its mean is a third of its trace. The Hall density is 1/|eR|, from that mean, and counts the carriers only for a single round pocket. ρλ is the resistivity times an equal path, and its mean is that of the mean conductivity. The Hall mobility is the size of the mean R over the mean resistivity, so in an anisotropic metal it mixes directions. It's left out where the anisotropy is extreme, or puts it above the mobility for every choice of axes. The ballistic conductance is per area of the named plane. x lies along a, y in the plane of a and b, and z at right angles to both.", "tests": "Our tests, as shares of a Hall tensor's largest component (or of 0.5e-10 m³/C, if that is more), for assumed scattering: in the main method, finer meshes and sheets moved about 4,000 metals' tensors at 0 K by a median 0.3%, about one in 100 by over 10%, and the worst by 56%. Our own sum over the triangles stands in for the orbits where the usual sheets failed, where ρλ differs over tenfold between directions, or where the tensors at 0 and 295 K lie very far apart. In PBEsol, VASP with BoltzTraP2 repeated 131 cells of up to 8 atoms within a median 2.5% for equal paths and 5% for equal times, though a tenth were over about 20% off, and the worst 73%. The finer settings moved the mean transverse magnetoresistance at 100 T nm by a median 0.3% of itself and up to 20%, where it's over 0.001%. HSE06's k-mesh is twice as coarse as the others', and neither it nor the phonons' meshes were tested.", "lab_check": "Our Hall coefficients missed their lab check, which was fixed beforehand for equal paths. In 16 nonmagnetic elements at room temperature, the main method's differed from the measured ones by a median 59%, and had the wrong sign in 5 of the 14 that aren't near zero. For equal times they differed by 41%, with one of those signs wrong and another value near zero, and with the phonons' own scattering by 24% (in 15), with none wrong. Most of the measurements were taken at second hand, and one doubtful one was left out.", "series": ["Elemental metals: Hall coefficients"], "with_the_phonons'_scattering": {"method": "The linearised Boltzmann equation was solved at 295 K, at each functional's own 0 K lattice and without spin–orbit coupling, with harmonic phonons and their couplings from density-functional perturbation theory. It leaves out thermal expansion, anharmonicity, defects and all other scattering. The mean free path is ρλ over the resistivity, averaged over three axes.", "doubts": ["Some of these results are doubtful; see the notes after them."], "by_method": {"r²SCAN": {"Hall_coefficient_1e-10_m3_C": 0.823, "resistivity_uohm_cm": 19.6, "mean_free_path_nm": 2.02, "Hall_mobility_cm2_V_s": 4.2, "cell_lengths_A": [3.303, 3.303, 3.303]}, "PBEsol": {"Hall_coefficient_1e-10_m3_C": 0.776, "resistivity_uohm_cm": 15.8, "mean_free_path_nm": 2.42, "Hall_mobility_cm2_V_s": 4.9, "cell_lengths_A": [3.272, 3.272, 3.272]}, "RPBE": {"Hall_coefficient_1e-10_m3_C": 0.877, "resistivity_uohm_cm": 17.7, "mean_free_path_nm": 2.27, "Hall_mobility_cm2_V_s": 5.0, "cell_lengths_A": [3.329, 3.329, 3.329]}}, "the_resistivity's_lab_check": "This method passed its lab check on elemental metals. At room temperature the main method differed from the measured phonon-limited resistivities of 7 nonmagnetic cubic metals by 8% on average (6 too low), and gave no value for one hexagonal one. In the one magnet, whose scattering by spins it leaves out, it was 55% too low. It differed from less certain values for Ru by 13% on average (all too low).", "notes_on_the_results": {"doubts": ["In r²SCAN and RPBE the program warned that its phonons hadn't converged with their meshes."]}}, "Hall_coefficient_at_295_K_for_assumed_scattering_1e-10_m3_C": {"r²SCAN": {"equal_mean_free_paths": 0.949, "equal_relaxation_times": 0.791}, "PBEsol": {"equal_mean_free_paths": 0.955, "equal_relaxation_times": 0.775}, "LAK": {"equal_mean_free_paths": 0.945, "equal_relaxation_times": 0.811}, "HSE06": {"equal_mean_free_paths": 0.945, "equal_relaxation_times": 0.816}, "r²SCAN with spin–orbit coupling": {"equal_mean_free_paths": 0.95, "equal_relaxation_times": 0.789}}, "its_mean_for_equal_paths": {"sign": "All 5 methods with a value have it positive, though they share that assumption.", "range_across_methods_1e-10_m3_C": 0.01, "as_percent_of_their_mean_size": 1.1}, "from_that_mean": {"r²SCAN": {"sign": "as of holes", "Hall_density_1e22_per_cm3": 6.58, "Hall_density_per_atom": 1.19, "Hall_mobility_for_each_nm_of_path_cm2_V_s": 2.39}, "PBEsol": {"sign": "as of holes", "Hall_density_1e22_per_cm3": 6.54, "Hall_density_per_atom": 1.18, "Hall_mobility_for_each_nm_of_path_cm2_V_s": 2.43}, "LAK": {"sign": "as of holes", "Hall_density_1e22_per_cm3": 6.61, "Hall_density_per_atom": 1.19, "Hall_mobility_for_each_nm_of_path_cm2_V_s": 2.35}, "HSE06": {"sign": "as of holes", "Hall_density_1e22_per_cm3": 6.6, "Hall_density_per_atom": 1.19, "Hall_mobility_for_each_nm_of_path_cm2_V_s": 2.34}, "r²SCAN with spin–orbit coupling": {"sign": "as of holes", "Hall_density_1e22_per_cm3": 6.57, "Hall_density_per_atom": 1.18, "Hall_mobility_for_each_nm_of_path_cm2_V_s": 2.39}}, "by_band_in_r²SCAN_for_equal_paths": {"about": "The bands near the Fermi level, upwards in energy, but for those with next to no part. Two that a screw axis sticks together on a face of the zone count as one.", "bands": [{"percent_of_the_conductivity": 10.2, "part_of_the_mean_Hall_coefficient_1e-10_m3_C": 0.16}, {"percent_of_the_conductivity": 89.8, "part_of_the_mean_Hall_coefficient_1e-10_m3_C": 0.789}]}, "magnetoresistance": {"about": "The rise of the resistivity in a field, in % and to no finer than 0.001, for equal paths. It depends only on the field times the path. A mean is over fields and currents along x, y and z. These values have no lab check.", "transverse_mean": {"r²SCAN": {"100 T nm": 0.18, "1000 T nm": 9.2}, "PBEsol": {"100 T nm": 0.19, "1000 T nm": 9.3}, "LAK": {"100 T nm": 0.17, "1000 T nm": 9.0}, "HSE06": {"100 T nm": 0.17, "1000 T nm": 8.9}, "r²SCAN with spin–orbit coupling": {"100 T nm": 0.17, "1000 T nm": 9.2}}, "longitudinal_mean": {"r²SCAN": {"100 T nm": 0.086, "1000 T nm": 3.0}, "PBEsol": {"100 T nm": 0.089, "1000 T nm": 3.1}, "LAK": {"100 T nm": 0.082, "1000 T nm": 2.9}, "HSE06": {"100 T nm": 0.077, "1000 T nm": 2.7}, "r²SCAN with spin–orbit coupling": {"100 T nm": 0.079, "1000 T nm": 2.9}}}, "Fermi_surface": {"r²SCAN": {"rho_lambda_1e-16_ohm_m2": 3.97, "mean_speed_1e5_m_s": 6.94, "ballistic_conductance_1e15_S_m2": {"(001)": 1.93, "(110)": 1.87, "(111)": 1.87}}, "PBEsol": {"rho_lambda_1e-16_ohm_m2": 3.93, "mean_speed_1e5_m_s": 6.7, "ballistic_conductance_1e15_S_m2": {"(001)": 1.95, "(110)": 1.89, "(111)": 1.89}}, "LAK": {"rho_lambda_1e-16_ohm_m2": 4.02, "mean_speed_1e5_m_s": 6.9, "ballistic_conductance_1e15_S_m2": {"(001)": 1.91, "(110)": 1.84, "(111)": 1.85}}, "HSE06": {"rho_lambda_1e-16_ohm_m2": 4.04, "mean_speed_1e5_m_s": 7.78, "ballistic_conductance_1e15_S_m2": {"(001)": 1.9, "(110)": 1.83, "(111)": 1.84}}, "r²SCAN with spin–orbit coupling": {"rho_lambda_1e-16_ohm_m2": 3.97, "mean_speed_1e5_m_s": 6.92, "ballistic_conductance_1e15_S_m2": {"(001)": 1.93, "(110)": 1.87, "(111)": 1.87}}}, "at_0_K": {"Hall_coefficient_1e-10_m3_C": {"r²SCAN": {"equal_mean_free_paths": 0.951, "equal_relaxation_times": 0.791}}, "largest_change_of_a_component_with_finer_meshes_and_sheets_in_r²SCAN": {"equal_mean_free_paths": {"1e-10_m3_C": 0.001, "percent_of_the_largest_component": 0.1}, "equal_relaxation_times": {"1e-10_m3_C": 0.0, "percent_of_the_largest_component": 0.0}}}, "copper_calculated_likewise": {"Hall_coefficient_at_295_K_1e-10_m3_C": {"with_the_phonons'_scattering": {"r²SCAN": -0.399, "PBEsol": -0.389, "RPBE": -0.477}, "equal_mean_free_paths": {"r²SCAN": -0.357, "PBEsol": -0.358, "LAK": -0.35, "HSE06": -0.375}, "equal_relaxation_times": {"r²SCAN": -0.452, "PBEsol": -0.453, "LAK": -0.444, "HSE06": -0.472}}, "transverse_magnetoresistance_at_100_T_nm_percent": {"r²SCAN": 0.027, "PBEsol": 0.027, "LAK": 0.027, "HSE06": 0.028}}, "structure_in_r²SCAN": {"conventional_cell": {"lengths_A": [3.3034, 3.3034, 3.3034], "angles_deg": [90.0, 90.0, 90.0]}, "primitive_vectors_A": [[-1.6517, 1.6517, 1.6517], [1.6517, -1.6517, 1.6517], [1.6517, 1.6517, -1.6517]], "fractional_sites": [["Nb", 0.0, 0.0, 0.0]]}, "run_times": ["r²SCAN relaxation of the crystal, with a search for lower electronic states, in our DFT code (1 atoms): 15 s on 16 vCPUs (AMD EPYC).", "r²SCAN Fermi sheets at 295 K, with their orbits in a magnetic field, in our DFT code (1 atoms): 208 s on 16 vCPUs (Intel Xeon).", "r²SCAN Fermi sheets at 0 K, with their orbits in a magnetic field, in our DFT code, 2 runs (1 atoms): 11 to 30 s each on 16 vCPUs (AMD EPYC, Intel Xeon).", "PBEsol Fermi sheets at 295 K, with their orbits in a magnetic field, in our DFT code (1 atoms): 70 s on 16 vCPUs (Intel Xeon).", "LAK Fermi sheets at 295 K, with their orbits in a magnetic field, in our DFT code (1 atoms): 65 s on 16 vCPUs (AMD EPYC).", "HSE06 Fermi sheets at 295 K, with their orbits in a magnetic field, in our DFT code (1 atoms): 70 s on 16 vCPUs (Intel Xeon).", "r²SCAN with spin–orbit coupling Fermi sheets at 295 K, with their orbits in a magnetic field, in our DFT code (1 atoms): 95 s on 16 vCPUs (Intel Xeon).", "r²SCAN phonons and their Hall coefficient, in our DFT code (1 atoms): 84 s on 32 vCPUs (AMD EPYC).", "PBEsol relaxation of the crystal, with a search for lower electronic states, in our DFT code (1 atoms): 13 s on 32 vCPUs (AMD EPYC).", "PBEsol phonons and their Hall coefficient, in our DFT code (1 atoms): 64 s on 32 vCPUs (AMD EPYC).", "RPBE relaxation of the crystal, with a search for lower electronic states, in our DFT code (1 atoms): 9 s on 32 vCPUs (AMD EPYC).", "RPBE phonons and their Hall coefficient, in our DFT code (1 atoms): 70 s on 32 vCPUs (AMD EPYC)."]}